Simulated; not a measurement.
{"formula": "FePd4Cu4", "space_group": "I4/mmm", "property": "electric field gradients and quadrupole couplings", "method": {"name": "r²SCAN", "program": "our DFT code", "known_error": "In our tests on 74 crystals, none a known magnet or with a U, 83 quadrupole couplings lay typically 10% from the measured ones, but small ones can be far off, and in four salts with nearly degenerate d orbitals Fe's Mössbauer splittings were mostly 1.6 to 3 times too large."}, "notes": ["The gradients are for atoms at rest. Vzz is the tensor's principal value of largest size. A coupling is the size of eQVzz/h, for the isotope's tabulated quadrupole moment Q (Stone, IAEA, INDC(NDS)-0833, 2021).", "The gradient at Pd is what is left of large parts that cancel. In our repeats of gradients over 0.3 × 10²¹ V/m² that passed our other checks, our DFT code's and VASP's sizes differed by over a quarter at 3 of 36 sites of Pd and 12 of 55 of Pt.", "The gradients are those of the magnetic state, whose order, uneven filling of the orbitals or slight distortion can give a site a gradient or an asymmetry that the structure's symmetry forbids. Where it makes a site's atoms differ, the largest is given. An NQR line leaves out the hyperfine field of that order, which would split it.", "The remaining notes are on the crystal's structure and ground state.", "r²SCAN puts the magnetic metals Cr, Fe and Co too low in energy beside many of their compounds, so one that has been made can seem unstable, most of all where that element is among its competing phases.", "r²SCAN can give a metal moments that are too large, or that the real one lacks, and can choose the wrong order."], "caution": "Some of these results are doubtful; see the notes after them.", "values": {"sites": {"Fe": {"Vzz_1e21_V_per_m2": 2.5, "asymmetry": 0.0}, "Pd": {"Vzz_1e21_V_per_m2": 4.7, "asymmetry": 0.18, "isotope": "105Pd", "quadrupole_coupling_size_MHz": 75.0, "highest_NQR_line_MHz": 22.4}, "Cu": {"Vzz_1e21_V_per_m2": 2.09, "asymmetry": 0.82, "Vzz_axis": "at right angles to c", "isotope": "63Cu", "quadrupole_coupling_size_MHz": 11.1, "highest_NQR_line_MHz": 6.15}}}, "structure": {"cell": {"a": 7.835, "c": 3.869}, "sites": [["Fe", "2a", 0, 0, 0], ["Pd", "8i", 0.3196, 0, 0], ["Cu", "8h", 0.3368, 0.3368, 0]], "relaxed_in": "r²SCAN", "starting_structure": "a calculated one from the Alexandria database"}, "ground_state": {"method": "r²SCAN", "program": "our DFT code", "energy_above_hull_meV_per_atom": 41, "magnetic_order": "ferromagnetic"}, "notes_on_the_results": {"notes": ["By Löwdin's projections, Cu's d orbitals hold 9.77 electrons, and dxy + dx²−y² − (dxz + dyz)/2 − dz² is +0.01, with z along the axis of Vzz. These counts move charge from anions to cations, so they compare only between sites with like neighbours, and to about 0.03 electron. A positive imbalance makes Vzz more positive, but uneven p orbitals, which aren't counted, often outweigh it.", "At Fe and Pd, a coarser mesh of k-points may change the gradient by up to a quarter, or by 0.04 × 10²¹ V/m² where it is small.", "Where the asymmetry is near 1, Vzz's sign and axis say little."]}, "run_times": {"this_property": ["Our DFT code, r²SCAN single point with electric field gradients, 2 runs (9 atoms, spin-polarised): 45 s (1,536 k-points) and 1.8 min (3,993 k-points) on 16 vCPUs (AMD EPYC).", "Our DFT code, r²SCAN single point (9 atoms, 1,280 k-points, spin-polarised): 33 s on 16 vCPUs (AMD EPYC).", "Together these used 50 vCPU-minutes."]}}